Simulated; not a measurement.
{"formula": "InSiTe3", "space_group": "C2/m", "property": "point defect", "of": {"defect": "Br on Te's site", "site": ["Te", "8j", 0.2449, 0.1696, 0.7413]}, "method": {"name": "DD-RSH-CAM supercell at one k-point, with the atoms held where r²SCAN+rVV10 left them after a search in PBEsol, and corrected for its size", "program": "VASP 6.6.1, with our DFT code for the band gap and the permittivities, and pydefect 0.10.1 for the correction", "known_error": "Seventeen donors' levels were 0.19 eV from measured ones on average, but the six deeper than 0.1 eV were 0.4 off and the worst 1.7."}, "notes": ["Charges from +1 to −1 were calculated, in a supercell of 50 atoms whose images lie 11.9 Å apart. There, at one mean-value k-point, away from Γ, VASP relaxed eleven defect structures with PBEsol, and then, with r²SCAN+rVV10, the best at each charge that the defect held. A relaxation stops, often at its first step in the second functional, once it is predicted to gain under 4 meV more in the first or 8 meV in the second, and that gain is counted. One that runs out of steps may have up to 50 meV left. The size correction (after Kumagai and Oba) uses a static permittivity of 8 to 20 by axis. Of two sites it is on the one that is lowest at a charge of +1, by 0.01 eV in PBEsol. Its other charges were started only there, and on another site its levels may differ.", "Only the nearest neighbours are listed, so longer bonds may be left out.", "A shallow level's depth isn't the hybrid's own, since the model takes its mass and permittivity from the study in r²SCAN.", "The remaining notes are on the crystal's structure and ground state.", "Without spin–orbit coupling, a narrow gap in r²SCAN+rVV10 of a compound of Sb, Te, Hg or Tl can be too wide as well as too narrow.", "With spin–orbit coupling a gap in r²SCAN+rVV10 is usually too narrow, so it needn't be nearer the real one than the gap without."], "caution": "Some of these results are doubtful; see the notes after them.", "values": {"host_band_gap_eV": 1.21, "stable_charges": [1, 0], "further_charges_may_be_stable": true, "transition_levels": [{"charges": "+1/0", "above_valence_band_eV": 1.19, "below_conduction_band_eV": 0.03, "kind": "shallow donor"}]}, "structure": {"cell": {"a": 7.067, "b": 12.245, "c": 7.675, "beta": 107.58}, "sites": [["In", "4g", 0, 0.1669, 0], ["Si", "4i", 0.4477, 0, 0.8418], ["Te", "4i", 0.2461, 0, 0.2591], ["Te", "8j", 0.2449, 0.1696, 0.7413]], "relaxed_in": "r²SCAN+rVV10", "starting_structure": "a calculated one from the Alexandria database"}, "ground_state": {"method": "r²SCAN+rVV10", "program": "our DFT code", "energy_above_hull_meV_per_atom": 0, "magnetic_order": "none"}, "notes_on_the_results": {"notes": ["VASP then ran DD-RSH-CAM on two of the defect's structures and on the perfect cell, with the atoms held. Those are the states that were stable in r²SCAN or might become so, and the hybrid hasn't tested any other charge. The valence-band top is the perfect cell's highest level, moved by r²SCAN's step from its k-point to the true top, and the gap of 1.2 eV is DD-RSH-CAM's by our DFT code. These values leave out spin–orbit coupling, which narrows the ground state's gap by 0.14 eV. DD-RSH-CAM's share of exact exchange falls from 100% at short range to 10% at long range, which is the inverse of the crystal's electronic permittivity, and is half way between at 0.4 Å.", "As the Fermi level rises through the gap, the defect's charge goes from +1 to 0. (+1/0) is shallow: no deeper state of its electron was found, and a hydrogen-like model with a calculated band mass of 0.45 free-electron masses binds it by roughly 0.029 eV. No negative state was found to be stable in the gap.", "Counting from the valence-band top, the study from r²SCAN+rVV10's energies, in HSE06's gap of 1.1 eV, has (+1/0) shallow, about 0.029 eV from the conduction-band bottom by a hydrogen-like model.", "At a charge of +1, it has 1 Si at 2.29 Å, where Te had 1 Si at 2.51 Å and 2 In at 3.00 Å (of which 2 In are now 3.47 Å away), and lies 0.3 Å off the site.", "In DD-RSH-CAM some of the charge is in a band at a charge of 0, so that state is left out.", "At a charge of −1 the extra electrons spread widely from each of the search's usual starting structures that settled in PBEsol, whose conduction band lies too low. So four distorted starting structures were relaxed again at a k-point where that band lies 0.24 eV higher. None gave a settled structure with those electrons localised in the gap. A DX centre isn't ruled out.", "These further numbers aren't settled. A state at a charge of 0 isn't counted, since some of the charge is in a band. If it is counted, then by DD-RSH-CAM's own states, at +1 and 0, (+1/0) lies 0.09 eV below the conduction-band bottom. The energy of so spread an electron depends on the cell. At its one k-point, the perfect crystal's lowest empty level lies 0.18 eV above the conduction-band bottom, and the electron gains up to 0.15 eV by exchange with itself."]}, "run_times": {"this_property": ["Our DFT code, r²SCAN DFPT permittivity and Born charges with their ground state (10 atoms, 80 k-points, 7×7×7 k-mesh for the density and further k-points of its own for the field's response): 2.8 min on 16 vCPUs (AMD EPYC).", "Our DFT code, RPA@r²SCAN dielectric matrix at one q-point with its ground state (10 atoms, 3 k-points, 1,321 empty bands, 150 eV screening cutoff): 30 s on 16 vCPUs (AMD EPYC).", "Our DFT code, DD-RSH-CAM single point (10 atoms, 48 k-points): 76 s on 16 vCPUs (AMD EPYC).", "Our DFT code, DD-RSH-CAM's screened stand-in single point with band energies (10 atoms, 48 k-points, bands at 5 k-points): 3.7 min on 16 vCPUs (AMD EPYC).", "Our DFT code, r²SCAN single point, 2 runs (10 atoms): 6 s (30 k-points) and 16 s (135 k-points) on 4 vCPUs (AMD EPYC).", "Our DFT code, r²SCAN single point with band energies (10 atoms, 80 k-points, bands at 131 k-points): 10 s on 16 vCPUs (AMD EPYC).", "Our DFT code, r²SCAN single point with band energies, 2 runs (10 atoms, 80 k-points): 12 s (bands at 35 k-points) and 12 s (bands at 30 k-points) on 4 vCPUs (AMD EPYC).", "Our DFT code, HSE06 single point with band energies (10 atoms, 48 k-points, bands at 5 k-points): 2.3 min on 16 vCPUs (AMD EPYC).", "Our DFT code, r²SCAN single point with band energies (10 atoms, 4×4×4 k-mesh, bands at 4 k-points): 12 s on 4 vCPUs (AMD EPYC).", "Our DFT code, r²SCAN DFPT Γ-point phonons, permittivity and Born charges with their ground state (10 atoms, 80 k-points, 7×7×7 k-mesh for the density and further k-points of its own for the field's response): 2.3 min on 16 vCPUs (AMD EPYC).", "pydefect, finite-size charge corrections, 11 runs: 2 to 3 s each on 4 vCPUs (AMD EPYC), summing to 24 s.", "Its runs, timed or not, include those on the perfect crystal, and the semilocal search for the defect's structures."]}}